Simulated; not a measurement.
{"formula": "RbCu3O2", "space_group": "P-3m1", "property": "elastic stiffness", "method": {"name": "r²SCAN, from the stresses under strains of about 1% with the atoms relaxed, at 0 K", "program": "dft", "known_error": "In our tests of r²SCAN on semiconductors and insulators without moments, the bulk modulus was typically 6% from the measured one (167 crystals), and the shear modulus 4%, mostly too high (57)."}, "notes": ["The constants are the independent ones, in Voigt's notation, with x along a and y in the plane of a and b.", "The first three moduli are a polycrystal's, as Hill's means of Reuss's and Voigt's bounds, and they give the sound speeds and the Debye temperature. The hydrostatic bulk modulus is a single crystal's, in the limit of zero pressure. The minimum conductivity is Cahill's estimate of what vibrations alone would carry in the same solid fully disordered, at high temperature, and isn't the crystal's.", "An elastically stable crystal can still have unstable vibrations.", "The remaining notes are on the crystal's structure and ground state.", "r²SCAN binds monovalent Cu in oxides too weakly against divalent Cu and the metal, by about 0.1 eV for each Cu atom in our test against measurement. So it makes Cu₂O unstable against CuO and Cu, though the real one is stable.", "r²SCAN puts Cu's and Ag's filled d levels too high, so such a compound's gap is typically 0.8 to 1.5 eV too narrow, and can close."], "values": {"bulk_modulus_GPa": 20.6, "shear_modulus_GPa": 9.1, "young_modulus_GPa": 23.7, "poisson_ratio": 0.31, "elastically_stable": true, "elastic_constants_GPa": {"C11": 46.4, "C12": 20.9, "C13": 10.5, "C33": 23.7, "C44": 6.5, "C14": 3.1}, "density_g_per_cm3": 4.38, "hydrostatic_bulk_modulus_GPa": 19.0, "bulk_modulus_bounds_GPa": [19.0, 22.3], "shear_modulus_bounds_GPa": [8.0, 10.1], "universal_anisotropy_index": 1.5, "bulk_over_shear_modulus": 2.27, "young_moduli_along_x_y_z_GPa": [32.5, 32.5, 20.4], "linear_compressibilities_along_x_y_z_per_TPa": [9.6, 9.6, 33.7], "longitudinal_sound_speed_km_per_s": 2.73, "transverse_sound_speed_km_per_s": 1.44, "mean_sound_speed_km_per_s": 1.61, "debye_temperature_K": 178, "minimum_lattice_thermal_conductivity_W_per_m_K": 0.43}, "structure": {"cell": {"a": 5.062, "c": 5.26}, "sites": [["Rb", "1a", 0, 0, 0], ["Cu", "3f", 0.5, 0, 0.5], ["O", "2d", "1/3", "2/3", 0.289]], "relaxed_in": "r²SCAN", "starting_structure": "a calculated one, made by putting other elements into a structure from the Materials Project or the Crystallography Open Database and relaxing it with the learned potential PET-OMat"}, "ground_state": {"method": "r²SCAN", "program": "dft", "energy_above_hull_meV_per_atom": 11, "magnetic_order": "none"}, "run_times": {"this_property": ["r²SCAN relaxation in a fixed cell for the elastic constants, 5 runs (6 atoms, 180 k-points): from 8 s (1 step) to 34 s (3 steps) on 4 vCPUs, summing to 76 s."]}}